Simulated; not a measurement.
{"formula": "ZnTe", "space_group": "P6_3mc", "property": "point defect", "of": {"defect": "Cu on Zn's site"}, "method": {"name": "r²SCAN+rVV10 supercell at one k-point, searched from several starting structures in PBEsol, corrected for its size, and set against HSE06's band edges", "program": "VASP 6.6.1, with our DFT code for the band edges and the permittivity, and pydefect 0.10.1 for the correction", "known_error": "Twenty-four acceptors' levels were 0.26 eV from measured ones on average, and mostly too deep; formation energies were 0.5 eV off for Schottky and Frenkel pairs, nearly all in halides, and a like calculation of neutral oxygen vacancies was 0.8 eV off."}, "notes": ["Charges from +3 to −3 were calculated, in a supercell of 48 atoms whose images lie 11.1 Å apart. There, at one mean-value k-point, away from Γ, VASP relaxed 22 defect structures with PBEsol, and then, with r²SCAN+rVV10, the best at each charge that the defect held. A relaxation stops, often at its first step in the second functional, once it is predicted to gain under 4 meV more in the first or 8 meV in the second, and that gain is counted. One that runs out of steps may have up to 50 meV left. The size correction (after Kumagai and Oba) uses a static permittivity of 9.8 to 10.3 by axis.", "Where Cu has a partly filled d or f shell, its levels are less sure, since r²SCAN misplaces such a shell.", "The remaining notes are on the crystal's structure and ground state.", "A real form can lie above another if it is made at high pressure or temperature. DFT can also misrank two forms, as r²SCAN puts rutile above anatase, and hcp Co above bcc.", "The gap in r²SCAN+rVV10 is typically 20 to 30% too narrow, by our tests.", "With spin–orbit coupling a gap in r²SCAN+rVV10 is usually too narrow, so it needn't be nearer the real one than the gap without."], "caution": "Some of these results are doubtful; see the notes after them.", "structure": {"cell": {"a": 4.288, "c": 7.065}, "sites": [["Zn", "2b", "1/3", "2/3", 0], ["Te", "2b", "1/3", "2/3", 0.3732]], "relaxed_in": "r²SCAN+rVV10", "starting_structure": "a measured one from the Crystallography Open Database"}, "values": {"host_band_gap_eV": 2.34, "stable_charges": [0, -1], "transition_levels": [{"charges": "0/-1", "above_valence_band_eV": 0.16, "below_conduction_band_eV": 2.18, "kind": "probably a shallow acceptor"}], "formation_energy_with_fermi_level_at_valence_band_top_eV": {"0": 0.72, "-1": 0.88}, "formation_energy_with_fermi_level_in_mid_gap_eV": -0.29, "growth_for_these_energies": {"favours_the_defect": "most", "chemical_potentials_from_elements_at_0_K_eV": {"Cu": -0.13, "Zn": -1.05}, "in_equilibrium_with": ["solid CuTe from the Materials Project"]}, "unpaired_electrons": {"0": 1, "-1": 0}}, "measured": ["Measured on ZnTe (F-43m): defect level above the valence band 0.15 eV (for Cu, acceptor, Zn site).", "Measured on ZnTe (F-43m): defect level above the valence band 0.15 eV (for Cu, acceptor, Cu on Zn site).", "Measured on ZnTe (F-43m): defect level above the valence band 148 meV, or 0.148 eV (for Cu, acceptor).", "Measured on ZnTe (F-43m): defect level above the valence band 150 meV (for Cu, acceptor)."], "ground_state": {"method": "r²SCAN+rVV10", "program": "our DFT code", "energy_above_hull_meV_per_atom": 6, "magnetic_order": "none"}, "notes_on_the_results": {"notes": ["Aligned by the mean electrostatic potential, HSE06's valence-band top lies 0.25 eV below r²SCAN+rVV10's, and its conduction-band bottom 0.22 eV above r²SCAN+rVV10's, whose gap is 1.88 eV with the supercell's settings. These values leave out spin–orbit coupling, which narrows the ground state's gap by 0.28 eV. Unless it is said below, a deep level stays put while those edges move, so its depth changes by that edge's shift.", "At a charge of 0 the hole has a wide orbital made of the band's own states, so that hole's energy is counted from the valence-band top, and moves with it from r²SCAN to HSE06.", "At a charge of −1, it has 4 Te at 2.57 Å, where Zn had 4 Te at 2.63 Å. At a charge of 0, with one unpaired electron and 35% of the atoms' spin on one Cu and one Te, it has 4 Te at 2.57 Å, where Zn had 4 Te at 2.63 Å.", "The following capture's numbers are only for information, and aren't settled, since a carrier has a wide orbital, which so small a cell confines. At a charge of 0 the defect can capture an electron from the conduction-band bottom, which frees 2.18 eV. The atoms then move, by 1.3 amu^½ Å in mass-weighted distance, and give 0.07 eV to phonons, so the emission peaks at 2.11 eV. Of that relaxation, 0.05 eV is the correction for the cell's size, mostly for the ions' polarisation beyond it. The motion and its forces are only those within the cell. They relax too little within the cell for the phonons' energy to be told from noise, but by a classical estimate the band is 0.15 eV wide at half its height at 300 K. As it came, that energy is 20 meV, for a Huang–Rhys factor of 3.8, which is only for information. The two states' parabolas cross 14.9 eV up, which is the classical barrier to capture without light. Any error in HSE06's gap passes into these energies.", "With the Fermi level at the valence-band top, the formation energy is 0.94 eV at a charge of +1. By these runs that charge is never stable, and in a larger cell the defect may not keep it.", "With the Fermi level less than 1.46 eV below the conduction-band bottom its energy is below zero, so it would form until it had pushed the Fermi level back.", "The level (0/−1) is probably shallow, since nearly all of its depth is the correction for the cell's size. Only the nearest neighbours are listed, so longer bonds may be left out.", "The remaining notes are on the crystal's structure and ground state.", "The crystal lies 6 meV per atom above another structure of this formula, a measured one (COD 1540181) in space group F-43m."]}, "run_times": {"this_property": ["Our DFT code, r²SCAN single point, 2 runs (4 atoms): 5 s (108 k-points) and 8 s (486 k-points) on 4 vCPUs (AMD EPYC).", "Our DFT code, r²SCAN single point with band energies, 3 runs (4 atoms): from 5 s (108 k-points, bands at 3 k-points) to 9 s (108 k-points, bands at 64 k-points) on 4 vCPUs (AMD EPYC), summing to 21 s.", "Our DFT code, HSE06 single point with band energies (4 atoms, 108 k-points, bands at 2 k-points): 36 s on 16 vCPUs (AMD EPYC).", "Our DFT code, r²SCAN DFPT Γ-point phonons, permittivity and Born charges with their ground state (4 atoms, 196 k-points, 600-point k-mesh for the density and further k-points of its own for the field's response): 79 s on 4 vCPUs (AMD EPYC).", "pydefect, finite-size charge corrections, 25 runs: 2 to 3 s each on 4 vCPUs (AMD EPYC), summing to 57 s.", "Its runs, timed or not, include those on the perfect crystal, and any on an element, but not those behind its hull of competing phases."]}}